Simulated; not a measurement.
{"formula": "Ag2AlS3", "space_group": "Imm2", "property": "orbital make-up of the electronic states", "method": {"name": "r²SCAN, with Löwdin's projections of the states", "program": "our DFT code", "known_error": "In our tests on 61 crystals, our DFT code and VASP agreed within 0.05 eV on a centre and 1 point on a share nine times in ten, but another choice of orbitals often changes a share by 10 to 60% of itself, and typically moves a centre by 0.1 eV, or by 0.3 for an early metal's d and 0.7 for a metal's p."}, "notes": ["Our DFT code projects the states on free atoms' orbitals, made orthogonal by Löwdin's method, and our own script averages over energy, so counts and shares are approximate.", "A shell's centre is the mean energy of the middle 80% of its filled states, over all its element's atoms, and its marks are the means around their 10% and 90% points. Its count includes its share of the bonds, so a formally empty shell has one too.", "Energies are from the Fermi level, and states are counted down to −12 eV, or −17 for Al 3p and S 3p. A shell may have gaps between its marks, so its centre is a mean and needn't be a level. Weight in a distant band can pull a mark far out, and the centre too.", "Densities of states are of both spins, and are converged to about 5%, except beside narrow peaks and in dips. Those at the Fermi level are averaged over about 0.1 eV, so beside a steep edge they take in its tail.", "The rest of the states lies in shells that aren't named, such as most elements' outer s, or in no orbital, as between the atoms. Most metals' empty p shells aren't projected on, so their neighbours' counts and shares take in part of that weight."], "values": {"filled_shells": {"Ag 4d": {"electrons_per_atom": 9.7, "centre_eV": -3.36, "lower_mark_eV": -4.6, "upper_mark_eV": -1.3}, "Al 3p": {"electrons_per_atom": 1.6, "centre_eV": null, "lower_mark_eV": null, "upper_mark_eV": -1.7}, "S 3p": {"electrons_per_atom": 4.8, "centre_eV": -2.95, "lower_mark_eV": -5.2, "upper_mark_eV": -0.5}}, "states_at_the_fermi_level_per_eV_per_atom": 0.48, "mean_states_per_eV_per_atom_in_ranges_from_the_fermi_level": {"−1.5 to 0 eV": 0.76, "−0.3 to 0 eV": 0.72, "0 to 0.3 eV": 0.35, "0 to 1.5 eV": 0.11}, "shares_at_the_fermi_level_percent": {"S 3p": 68, "Ag 4d": 28, "Al 3p": 1, "the rest": 3}, "states_at_the_fermi_level_per_eV_per_atom_of_its_element": {"Ag 4d": 0.4, "Al 3p": 0.031, "S 3p": 0.65}}, "structure": {"cell": {"a": 3.71, "b": 11.72, "c": 5.994}, "sites": [["Ag", "4d", 0, 0.3376, 0], ["Al", "2a", 0, 0, 0.0189], ["S", "2b", 0, 0.5, 0.2958], ["S", "4d", 0, 0.1581, 0.2298]], "relaxed_in": "r²SCAN", "starting_structure": "a calculated one from the Alexandria database"}, "ground_state": {"method": "r²SCAN", "program": "our DFT code", "energy_above_hull_meV_per_atom": 85, "magnetic_order": "none"}, "notes_on_the_results": {"notes": ["Part of Al 3p lies far down, among the s bands, which pull its lower mark down to −12.9 eV, and can pull its centre too, which comes out at −6.77 eV, so neither is given as a value.", "Within 1.5 eV of the Fermi level the density of states, per eV and atom and averaged over about 0.1 eV, is highest (0.86) at −0.95 eV. Within 1.5 eV of the Fermi level it is lowest (0.000) at the upper end of that range."]}, "run_times": {"this_property": ["Our DFT code, r²SCAN single point with density of states (6 atoms, 10×10×10 k-mesh, 19×19×19 k-mesh for the density of states): 50 s on 16 vCPUs (Intel Xeon)."]}}